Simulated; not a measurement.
{"formula": "Bi2NiInO6", "space_group": "Pc", "property": "band gap", "method": {"name": "HSE06, without phonons or spin–orbit coupling, but for the values that name the coupling", "program": "dft", "known_error": "In our tests on 44 magnetic insulators of 3d metals, HSE06 missed the measured gap, mostly an edge of absorption, by 0.7 eV on average, and was usually too wide."}, "notes": ["HSE06's band edges were sought on its k-mesh, at points where the ground state's bands lie at or near their edges, and where its own levels pointed to a narrower gap. So a place that symmetry doesn't fix is usually taken from those bands, and is only rough.", "HSE06 can hold up moments and open a false gap in a compound that is really a metal, as many with one d electron or a mixed valence are.", "That is with the moments along c, and is only an estimate, since a magnet's band edges may be other states in the two methods.", "Coordinates of k are in the reciprocal axes of the conventional cell.", "The remaining notes are on the crystal's structure and ground state.", "r²SCAN+U can choose the wrong magnetic order, or give one to a crystal that really has none."], "structure": {"cell": {"a": 5.467, "b": 5.913, "c": 9.606, "beta": 124.46}, "sites": [["Bi", "2a", 0, 0.1953, 0], ["Bi", "2a", 0.4476, 0.2959, 0.4679], ["Ni", "2a", 0.714, 0.2549, 0.2253], ["In", "2a", 0.2167, 0.2475, 0.729], ["O", "2a", 0.0796, 0.0822, 0.2632], ["O", "2a", 0.3399, 0.4296, 0.1813], ["O", "2a", 0.4381, 0.0315, 0.6442], ["O", "2a", 0.6042, 0.3005, 0.9833], ["O", "2a", 0.8325, 0.1877, 0.4674], ["O", "2a", 0.9456, 0.4255, 0.7933]], "relaxed_in": "r²SCAN+U (U = 2.4 eV on Ni)", "starting_structure": "a calculated one from the Alexandria database"}, "values": {"band_gap_eV": 1.04, "gap_type": "indirect", "valence_top_at": "zone-boundary point k = (0.5, 0, 0)", "conduction_bottom_at": "zone-boundary point k = (0.5, 0, −0.5)", "least_direct_gap_eV": 1.16, "least_direct_gap_at": "near k = (0.43, 0.11, −0.83)", "band_gap_with_spin_orbit_eV": 1.03, "sizes_of_the_largest_moments_within_atomic_spheres_μB": {"Ni": 1.71, "O": 0.22}}, "ground_state": {"method": "r²SCAN+U", "program": "dft", "energy_above_hull_meV_per_atom": 81, "band_gap_eV": 0.38, "band_gap_with_spin_orbit_eV": 0.37, "magnetic_order": "antiferromagnetic"}, "notes_on_the_results": {"notes": ["The gap with spin–orbit coupling is HSE06's, less the 0.01 eV that the coupling takes from the gap in r²SCAN+U on this structure.", "The coupling changes the ground state's gap by at most a third, and on average narrows its direct gaps by under a third of the least one, so the bands are taken not to be inverted by it.", "The remaining notes are on the crystal's structure and ground state.", "The crystal's relaxation began in space group P2_1/c with 20 atoms in the primitive cell, and didn't keep that symmetry.", "Against the structure on which the magnetic orders were first compared, the lowest one's relaxation shifts atoms by up to 0.18 Å."]}, "run_times": {"this_property": ["HSE06 single point with band energies (20 atoms, 36 k-points, bands at 8 k-points, spin-polarised): 1.7 min on 16 vCPUs (AMD EPYC)."]}}